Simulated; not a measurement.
{"formula": "K2Mg2(SO4)3", "space_group": "P2_13", "property": "Bader charges", "method": {"name": "r²SCAN, with Bader's analysis of the density", "program": "our DFT code", "known_error": "In our tests on over 100 crystals, our DFT code's and VASP's mean charges of an element differed by 0.01 e in the median, and by about 0.3 e at most, in perchlorates, where our DFT code's match a calculation with all the electrons."}, "notes": ["A Bader charge is not an oxidation state: in a salt it's usually smaller, and in an alloy it also counts how the atoms share the space.", "Our own script averages the atoms' charges, and gives any maximum of the density on a bond between two like atoms of a non-metal or metalloid to those atoms.", "The remaining notes are on the crystal's structure and ground state.", "The gap in r²SCAN is typically 20 to 30% too narrow, by our tests."], "structure": {"cell": {"a": 9.926}, "sites": [["K", "4a", 0.0671, 0.0671, 0.0671], ["K", "4a", 0.2985, 0.2985, 0.2985], ["Mg", "4a", 0.5851, 0.5851, 0.5851], ["Mg", "4a", 0.8486, 0.8486, 0.8486], ["S", "12b", 0.0342, 0.7312, 0.1264], ["O", "12b", -0.0011, 0.0893, 0.3489], ["O", "12b", 0.013, 0.8068, 0.2529], ["O", "12b", 0.0242, 0.9443, 0.7909], ["O", "12b", 0.08, 0.1753, 0.7445]], "relaxed_in": "r²SCAN", "starting_structure": "a measured one from the Crystallography Open Database"}, "values": {"mean_charges_e": {"K": 0.9, "Mg": 1.8, "S": 4.13, "O": -1.48}, "mean_basin_volumes_Å3": {"K": 19.8, "Mg": 4.6, "S": 3.3, "O": 15.5}}, "ground_state": {"method": "r²SCAN", "program": "our DFT code", "energy_above_hull_meV_per_atom": 0, "magnetic_order": "none"}, "run_times": {"this_property": ["Our DFT code, r²SCAN single point with Bader charges (76 atoms, 54 k-points): 90 s on 16 vCPUs (Intel Xeon)."]}}